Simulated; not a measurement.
{"formula": "K2Li2P2O7", "space_group": "C2/c", "property": "refractive index and optical absorption", "method": {"name": "r²SCAN by independent particles, moved to HSE06's gap, without excitons, local fields, phonons or spin–orbit coupling", "program": "dft", "known_error": "In our tests on 54 crystals with direct gaps over 1.2 eV, it missed the refractive index measured below the gap by 3% on average, while Abbe numbers were about a quarter too high, and absorption near the edge was often only half the measured."}, "notes": ["The onsets share the error of HSE06's gap. In our tests on 19 crystals other than halides to which it gave over 6 eV, HSE06 missed the measured gap, mostly an edge of absorption, by 0.65 eV on average, and was usually too narrow.", "The remaining notes are on the crystal's structure and ground state.", "The gap in r²SCAN is typically 20 to 30% too narrow, by our tests."], "structure": {"cell": {"a": 9.809, "b": 5.511, "c": 13.408, "beta": 110.29}, "sites": [["K", "8f", 0.0836, 0.1538, 0.1395], ["Li", "8f", 0.2137, 0.3698, 0.5709], ["P", "8f", 0.0863, 0.3515, 0.8652], ["O", "4e", 0, 0.5216, 0.25], ["O", "8f", 0.0282, 0.3027, 0.5852], ["O", "8f", 0.1597, 0.1246, 0.8438], ["O", "8f", 0.191, 0.4469, 0.422]], "relaxed_in": "r²SCAN", "starting_structure": "a calculated one from the Open Quantum Materials Database"}, "values": {"refractive_index_at_long_wavelengths": 1.54, "electronic_permittivity": 2.38, "refractive_index_at_589_nm": 1.55, "refractive_index_at_589_nm_by_polarisation": {"at 34° from c": 1.54, "at 13° from a": 1.56, "along b": 1.56}, "birefringence_at_long_wavelengths": 0.024, "birefringence_at_589_nm": 0.024, "abbe_number": 83, "onset_of_direct_absorption_at_1_per_μm_eV": 8.09, "onset_above_band_gap_eV": 0.99, "onset_of_direct_absorption_at_10_per_μm_eV": 8.9, "direct_absorption_at_589_nm_per_μm": 0, "efficiency_of_an_ideal_solar_cell_0.5_μm_thick_by_direct_absorption_percent": 0.0}, "ground_state": {"method": "r²SCAN", "program": "dft", "energy_above_hull_meV_per_atom": 0, "magnetic_order": "none"}, "notes_on_the_results": {"notes": ["Every transition is moved up by 1.12 eV, which makes the least direct gap 7.09 eV, as in HSE06. That is also its band gap.", "The transition across r²SCAN's least direct gap, at Γ, is weak: its Kane energy 2|p|²/m is 0.03 eV, as a mean over polarisations. The first transition at that point whose mean Kane energy is 1 eV or more lies 1.26 eV higher.", "Direct absorption that is under 1 per μm, but can still matter in a thick piece, begins at the least direct gap of 7.09 eV.", "Some polarisation reaches 1 per μm at 7.89 eV, and at 8.12 eV all of them do, a spread of 0.23 eV. The first polarisation lies at 27° from a and the last along b, 90° apart.", "Up to 14 eV, the mean ε₂, smoothed by 0.1 eV, has a peak of 2.9 at 11.4 eV."]}, "run_times": {"this_property": ["HSE06 single point with band energies (26 atoms, 15 k-points, bands at 5 k-points): 33 s on 16 vCPUs (Intel Xeon).", "r²SCAN single point with independent-particle optics (26 atoms, 50 k-points, 156 bands, k·p interpolation between the k-points): 2.1 min on 4 vCPUs (Intel Xeon).", "r²SCAN single point with independent-particle optics (26 atoms, 50 k-points, 1 k-point for the optics, 52 empty bands): 49 s on 4 vCPUs (Intel Xeon).", "Together these used 21 vCPU-minutes."]}}